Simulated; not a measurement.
{"formula": "Hf2Ni2InBi", "space_group": "I-42d", "property": "refractive index and optical absorption", "method": {"name": "r²SCAN by independent particles, moved to HSE06's gap, without excitons, local fields, phonons or spin–orbit coupling", "program": "dft", "known_error": "In our tests on 54 crystals with direct gaps over 1.2 eV, it missed the refractive index measured below the gap by 3% on average, while Abbe numbers were about a quarter too high, and absorption near the edge was often only half the measured."}, "notes": ["If p, d or f levels of Bi form a band edge, spin–orbit coupling mixes them, which can brighten a weak or forbidden transition, though not one that parity forbids.", "The onsets share the error of HSE06's gap. In our tests on eight compounds of Cr, Fe, Co or Ni without moments, HSE06's gap was always wider than the measured one, by 0.5 to 2.3 eV, about as much as it lay above plain r²SCAN's.", "The remaining notes are on the crystal's structure and ground state.", "Without spin–orbit coupling, the gap in r²SCAN of a compound of Pb, Bi or Po can be far wider than the real one, as it is in PbTe and Bi₂Te₃."], "structure": {"cell": {"a": 6.136, "c": 12.3}, "sites": [["Hf", "8c", 0, 0, 0.2438], ["Ni", "8d", 0.2511, 0.25, 0.125], ["In", "4a", 0, 0, 0], ["Bi", "4b", 0, 0, 0.5]], "relaxed_in": "r²SCAN", "starting_structure": "a calculated one from the Open Quantum Materials Database"}, "values": {"refractive_index_at_long_wavelengths": 4.63, "electronic_permittivity": 21.4, "refractive_index_at_589_nm": 4.6, "refractive_index_at_589_nm_by_polarisation": {"across c": 4.54, "along c": 4.72}, "birefringence_at_long_wavelengths": 0.024, "birefringence_at_589_nm": 0.182, "abbe_number": null, "onset_of_direct_absorption_at_1_per_μm_eV": 0.82, "onset_above_band_gap_eV": 0.46, "onset_of_direct_absorption_at_10_per_μm_eV": 1.33, "direct_absorption_at_589_nm_per_μm": 48, "efficiency_of_an_ideal_solar_cell_0.5_μm_thick_by_direct_absorption_percent": 5.7}, "ground_state": {"method": "r²SCAN", "program": "dft", "energy_above_hull_meV_per_atom": 0, "magnetic_order": "none"}, "notes_on_the_results": {"notes": ["Every transition is moved down by 0.05 eV, which makes the least direct gap 0.35 eV, as in HSE06. That is also its band gap.", "The transition across r²SCAN's least direct gap, at Γ, is forbidden or nearly so: its Kane energy 2|p|²/m is under 0.01 eV. The first transition at that point whose mean Kane energy is 1 eV or more lies 1.31 eV higher.", "Direct absorption that is under 1 per μm, but can still matter in a thick piece, begins at the least direct gap of 0.35 eV.", "The polarisations' onsets lie close together: their spread, from where one reaches 1 per μm to where all do, is 0.06 eV.", "Up to 7 eV, the mean ε₂, smoothed by 0.1 eV, has a peak of 25 at 3.3 eV.", "Light of 589 nm lies above the direct gap, so the index there is the real part of a complex one, which we haven't tested and which can change fast with the wavelength. The mean index doesn't rise from 656 nm to 486, where it is 4.94 and 4.20, so it has no Abbe number.", "Sunlight (AM1.5G) offers 67.6 mA/cm² above the band gap of 0.35 eV, of which a film 500 nm thick on a mirror, with no reflection at its front, absorbs 54.3. With only the radiative loss of a perfect absorber with that gap, a film's efficiency would be 5.7%."]}, "run_times": {"this_property": ["HSE06 single point with band energies (12 atoms, 75 k-points, bands at 5 k-points): 54 s on 16 vCPUs (AMD EPYC).", "r²SCAN single point with independent-particle optics (12 atoms, 147 k-points, 202 bands, k·p interpolation between the k-points): 1.9 min on 4 vCPUs (AMD EPYC).", "r²SCAN single point with independent-particle optics (12 atoms, 147 k-points, 1 k-point for the optics, 55 empty bands): 47 s on 4 vCPUs (AMD EPYC).", "Together these used 25 vCPU-minutes."]}}